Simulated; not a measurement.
{"formula": "SrTcO3", "space_group": "Pm-3m", "property": "band gap", "method": {"name": "HSE06, without phonons or spin–orbit coupling", "program": "dft", "known_error": "In our one test on a magnet of a 4d or 5d metal HSE06's gap was about 2 eV wider than the measured one, and in 44 magnetic insulators of 3d metals it missed by 0.7 eV on average."}, "notes": ["Whether the gap is direct is judged in the zone of the magnetic cell, which is twice as large as the crystal's primitive cell and folds its bands.", "Excitations within a partly filled d shell can absorb light far below this gap.", "The remaining notes are on the crystal's structure and ground state.", "A real form can lie above another if it is made at high pressure or temperature. DFT can also misrank two forms, as r²SCAN puts rutile above anatase, and hcp Co above bcc.", "r²SCAN can choose the wrong magnetic order, or give one to a crystal that really has none."], "caution": "The crystal's structure or ground state is in some doubt; see the notes after the results.", "values": {"band_gap_eV": 2.87, "gap_type": "indirect", "least_direct_gap_eV": 2.93}, "structure": {"cell": {"a": 3.962}, "sites": [["Sr", "1a", 0, 0, 0], ["Tc", "1b", 0.5, 0.5, 0.5], ["O", "3c", 0, 0.5, 0.5]], "relaxed_in": "r²SCAN", "starting_structure": "a calculated one from the Materials Project"}, "ground_state": {"method": "r²SCAN", "program": "dft", "energy_above_hull_meV_per_atom": 10, "band_gap_eV": 1.51, "magnetic_order": "antiferromagnetic"}, "notes_on_the_results": {"notes": ["The remaining notes are on the crystal's structure and ground state.", "The crystal lies 10 meV per atom above another structure of this formula, one from the Materials Project in space group Pnma."]}, "run_times": {"this_property": ["HSE06 single point with band energies (10 atoms, 4×4×4 k-mesh, bands at 1 k-point, spin-polarised): 14 s on 16 vCPUs (AMD EPYC)."]}}